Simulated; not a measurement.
{"material": "amorphous Be₀.₉Hf₀.₁O₁.₁ on Si", "family": "amorphous insulators on silicon, germanium and other cubic channels", "design": {"channel": "Si", "host": "Be", "guest": "Hf", "share": 0.1, "nitrogen": 0}, "what": "one periodic stack of amorphous Be₀.₉Hf₀.₁O₁.₁ and Si(001), with two interfaces", "formula": "Be67Hf7O97Si88", "method": "A stack is periodic, with two abrupt interfaces on Si(001), and has no native oxide, interlayer, hydrogen or fixed charge. The insulator has just enough extra anions to take the electrons of the faces' cut bonds. The insulator was melted and quenched between the faces by the learned potential PET-MAD, with every mass set to 25 u, under restraints that keep the channel whole, its back bonds free of anions, the anions apart and the film unpolarised. Then r²SCAN relaxed it for up to about eight steps at one k-point, with the channel's inner planes held, and lined up the two sides by the potentials at their atoms. The insulator's edges are medians over 6 cells of the glass alone, which PET-MAD quenched and r²SCAN relaxed. They are from PBE0 with 1/ε∞ of exact exchange, in one snapshot of PET-MAD's zero-point and 300 K vibrations. The channel's edges are HSE06's at r²SCAN's lattice, with the valence edge raised as spin–orbit coupling raises r²SCAN's. The code is our DFT code, but for the channel's lattice and spin–orbit shift and the glass's ε∞, which are VASP's.", "check_against_measurements": {"summary": "This method failed its check, against internal photoemission from one group on 12 channels and photoemission from seven groups on silicon. Between channels, a change in the insulator's conduction edge over the channel's valence edge was 0.68 eV off (root mean square), where 0.5 was allowed and predicting no change gives 0.70. A change of insulator was 0.69 eV off for electrons, against 0.64, and 0.87 for holes, against 0.92. Without silica, both were about twice as far off as predicting no change. Against internal photoemission, the conduction edges of insulators other than silica lay 0.5 eV too low on silicon, on average, and 0.5 eV too high on germanium. Barriers for holes were 0.7 eV too high on average, and Al₂O₃'s and HfO₂'s on silicon 0.9 to 2.3 eV too high. Nine of the alloy channels weren't compared, SiGe among them. The channel's gap, which the barrier for electrons subtracts, is unchecked, as are the density, the permittivity and the bonds.", "properties": {}}, "caveats": ["The potential feels no long-range field, and it sets where the ions near the interface end up, and so the interface's dipole. Melting eight pairs again in r²SCAN moved their mean barriers by up to 0.7 eV, and the standard errors leave that out.", "A stack has a gap if r²SCAN gives it over 0.3 eV at its one k-point. The others are averaged in, and the mean is unsound if they are the majority.", "By our own rule, a cell is partly crystallised if its cations' strongest Bragg peak is over half a perfect crystal's. Glassy ones have 0.15 to 0.4 of it, and some lie between.", "The hybrid's gaps of these glasses can miss those of real films by about 2 eV either way. Silica's is 9.9 eV against a measured 8.9 (Afanas'ev and Stesmans, 2000)."], "this_stack": {"electron_barrier_ev": 2.568, "hole_barrier_ev": 3.978, "r2scan_gap_at_one_k_point_ev": 1.21}, "mean_of_all_stacks": {"electron_barrier_ev": 2.727, "hole_barrier_ev": 3.819, "percent_with_a_gap": 80.0}, "partly_crystallised": false, "strongest_bragg_peak_of_the_cations": 0.15, "mean_atom_of_the_channel_faces": {"bonds_to_insulator_anions": 2.0, "bonds_to_insulator_cations": 0.0, "bonds_along_the_face": 0.0, "share_with_under_four_bonds": 0.0}, "largest_force_left_ev_angstrom": 0.069, "quench_ps": 14.7, "structure_from_learned_potential": {"lattice_angstrom": [[10.88, 0.0, 0.0], [0.0, 10.88, 0.0], [0.0, 0.0, 29.588]], "sites_fractional": [["Si", 0.0145, 0.017, 0.4574], ["Si", 0.2292, 0.2157, 0.4602], ["Si", 0.0293, 0.5204, 0.4602], ["Si", 0.2343, 0.731, 0.4513], ["Si", 0.5103, 0.0221, 0.466], ["Si", 0.7152, 0.2344, 0.461], ["Si", 0.5172, 0.522, 0.463], ["Si", 0.7401, 0.7173, 0.4597], ["Si", 0.1252, 0.3659, 0.4164], ["Si", 0.3741, 0.1177, 0.4142], ["Si", 0.119, 0.8745, 0.4105], ["Si", 0.378, 0.6186, 0.4121], ["Si", 0.6148, 0.3748, 0.4146], ["Si", 0.8683, 0.1303, 0.4163], ["Si", 0.6264, 0.8748, 0.421], ["Si", 0.8778, 0.6146, 0.4126], ["Si", 0.9952, 0.2506, 0.3689], ["Si", 0.2496, 0.9971, 0.367], ["Si", 0.9955, 0.7474, 0.3666], ["Si", 0.249, 0.4933, 0.3685], ["Si", 0.4946, 0.2486, 0.3681], ["Si", 0.7486, 0.9981, 0.3705], ["Si", 0.503, 0.7526, 0.3698], ["Si", 0.7467, 0.4937, 0.368], ["Si", 0.125, 0.125, 0.3217], ["Si", 0.375, 0.375, 0.3217], ["Si", 0.125, 0.625, 0.3217], ["Si", 0.375, 0.875, 0.3217], ["Si", 0.625, 0.125, 0.3217], ["Si", 0.875, 0.375, 0.3217], ["Si", 0.625, 0.625, 0.3217], ["Si", 0.875, 0.875, 0.3217], ["Si", 0.0, 0.0, 0.2758], ["Si", 0.25, 0.25, 0.2758], ["Si", 0.0, 0.5, 0.2758], ["Si", 0.25, 0.75, 0.2758], ["Si", 0.5, 0.0, 0.2758], ["Si", 0.75, 0.25, 0.2758], ["Si", 0.5, 0.5, 0.2758], ["Si", 0.75, 0.75, 0.2758], ["Si", 0.125, 0.375, 0.2298], ["Si", 0.375, 0.125, 0.2298], ["Si", 0.125, 0.875, 0.2298], ["Si", 0.375, 0.625, 0.2298], ["Si", 0.625, 0.375, 0.2298], ["Si", 0.875, 0.125, 0.2298], ["Si", 0.625, 0.875, 0.2298], ["Si", 0.875, 0.625, 0.2298], ["Si", 0.0, 0.25, 0.1839], ["Si", 0.25, 0.0, 0.1839], ["Si", 0.0, 0.75, 0.1839], ["Si", 0.25, 0.5, 0.1839], ["Si", 0.5, 0.25, 0.1839], ["Si", 0.75, 0.0, 0.1839], ["Si", 0.5, 0.75, 0.1839], ["Si", 0.75, 0.5, 0.1839], ["Si", 0.125, 0.125, 0.1379], ["Si", 0.375, 0.375, 0.1379], ["Si", 0.125, 0.625, 0.1379], ["Si", 0.375, 0.875, 0.1379], ["Si", 0.625, 0.125, 0.1379], ["Si", 0.875, 0.375, 0.1379], ["Si", 0.625, 0.625, 0.1379], ["Si", 0.875, 0.875, 0.1379], ["Si", 0.9963, 0.007, 0.0925], ["Si", 0.2511, 0.2513, 0.0908], ["Si", 0.0043, 0.4942, 0.0898], ["Si", 0.2544, 0.7482, 0.0918], ["Si", 0.4999, 0.0011, 0.0928], ["Si", 0.7511, 0.2515, 0.089], ["Si", 0.4995, 0.501, 0.0909], ["Si", 0.7601, 0.7405, 0.0956], ["Si", 0.1348, 0.3783, 0.0406], ["Si", 0.3788, 0.125, 0.0458], ["Si", 0.1305, 0.8831, 0.0515], ["Si", 0.3821, 0.6326, 0.0427], ["Si", 0.6234, 0.3773, 0.0436], ["Si", 0.8802, 0.1311, 0.0409], ["Si", 0.6425, 0.8775, 0.0557], ["Si", 0.873, 0.6158, 0.0459], ["Si", 0.0319, 0.2308, 0.9944], ["Si", 0.233, 0.0192, 0.0022], ["Si", 0.9897, 0.7688, 0.012], ["Si", 0.2884, 0.484, 0.9944], ["Si", 0.4865, 0.2609, 0.998], ["Si", 0.7771, 0.9668, 0.0038], ["Si", 0.5404, 0.7518, 0.0077], ["Si", 0.72, 0.5259, 0.9966], ["Be", 0.4009, 0.1744, 0.7901], ["O", 0.9937, 0.5291, 0.9098], ["O", 0.7083, 0.5341, 0.5554], ["O", 0.3096, 0.5638, 0.6393], ["Be", 0.6346, 0.8296, 0.8022], ["O", 0.7068, 0.1317, 0.7213], ["Be", 0.6469, 0.6005, 0.8449], ["O", 0.9337, 0.8934, 0.8959], ["Be", 0.8896, 0.0247, 0.6235], ["O", 0.1006, 0.1693, 0.6279], ["Be", 0.1167, 0.0384, 0.6478], ["O", 0.1801, 0.6253, 0.7045], ["O", 0.3538, 0.5444, 0.8651], ["O", 0.7217, 0.9676, 0.9506], ["O", 0.1262, 0.1099, 0.4734], ["O", 0.1941, 0.4828, 0.7967], ["Be", 0.6521, 0.0397, 0.8542], ["O", 0.3269, 0.3968, 0.7286], ["O", 0.534, 0.8617, 0.6221], ["O", 0.5637, 0.1664, 0.8565], ["Be", 0.6059, 0.2324, 0.8122], ["O", 0.7396, 0.7673, 0.7753], ["O", 0.5131, 0.5302, 0.6733], ["Be", 0.6558, 0.9126, 0.5944], ["Be", 0.005, 0.7283, 0.806], ["Be", 0.2142, 0.824, 0.85], ["O", 0.134, 0.1204, 0.9824], ["Be", 0.8301, 0.5942, 0.6811], ["O", 0.4016, 0.0651, 0.6014], ["Be", 0.9863, 0.6261, 0.545], ["Be", 0.7419, 0.6298, 0.7699], ["Be", 0.835, 0.1779, 0.7058], ["O", 0.8252, 0.7318, 0.5073], ["O", 0.9223, 0.6857, 0.8449], ["Be", 0.0022, 0.6617, 0.6286], ["O", 0.3131, 0.2695, 0.8084], ["O", 0.5306, 0.1951, 0.9518], ["Be", 0.3019, 0.557, 0.8156], ["O", 0.9095, 0.6205, 0.5892], ["O", 0.418, 0.3462, 0.8906], ["Be", 0.2988, 0.9697, 0.6057], ["Be", 0.4966, 0.8615, 0.6724], ["O", 0.6287, 0.6455, 0.9855], ["O", 0.5713, 0.7254, 0.8395], ["O", 0.2904, 0.9606, 0.9539], ["Be", 0.8013, 0.3887, 0.8192], ["O", 0.751, 0.5445, 0.8114], ["Be", 0.3111, 0.9047, 0.7008], ["Be", 0.7188, 0.4267, 0.9032], ["Be", 0.0484, 0.6898, 0.7242], ["Be", 0.4484, 0.5546, 0.624], ["O", 0.9488, 0.9516, 0.4994], ["Be", 0.9002, 0.5691, 0.8164], ["O", 0.436, 0.9904, 0.5147], ["O", 0.7599, 0.3134, 0.5039], ["Hf", 0.5466, 0.3187, 0.6493], ["Be", 0.2388, 0.6928, 0.6548], ["O", 0.2579, 0.4206, 0.5698], ["Be", 0.0544, 0.4818, 0.7768], ["O", 0.1829, 0.7104, 0.8823], ["O", 0.3538, 0.8172, 0.8325], ["O", 0.1363, 0.6234, 0.467], ["O", 0.5007, 0.8414, 0.771], ["O", 0.9797, 0.178, 0.861], ["Be", 0.2667, 0.3734, 0.777], ["O", 0.3977, 0.7481, 0.9138], ["O", 0.7532, 0.5189, 0.6474], ["O", 0.1079, 0.436, 0.6446], ["O", 0.2714, 0.53, 0.9418], ["O", 0.1824, 0.9654, 0.8752], ["Be", 0.1299, 0.8996, 0.7642], ["O", 0.5322, 0.9489, 0.8862], ["Be", 0.3669, 0.9077, 0.788], ["Be", 0.2211, 0.4704, 0.6166], ["Be", 0.8201, 0.9675, 0.9095], ["O", 0.1888, 0.2002, 0.72], ["O", 0.987, 0.5013, 0.5155], ["Be", 0.2925, 0.4338, 0.9006], ["Be", 0.964, 0.8754, 0.6895], ["O", 0.8672, 0.2671, 0.6648], ["Hf", 0.0146, 0.7061, 0.9039], ["Be", 0.7149, 0.1028, 0.5943], ["O", 0.0831, 0.036, 0.7846], ["Be", 0.4914, 0.0377, 0.5628], ["O", 0.3613, 0.7666, 0.6816], ["Be", 0.7357, 0.9001, 0.6692], ["Be", 0.3025, 0.2639, 0.8623], ["O", 0.2673, 0.9041, 0.7505], ["O", 0.0619, 0.7202, 0.9688], ["O", 0.4005, 0.2231, 0.67], ["Be", 0.2679, 0.0316, 0.9072], ["Be", 0.4758, 0.4685, 0.8766], ["Be", 0.0814, 0.5189, 0.6886], ["O", 0.0459, 0.7532, 0.5392], ["Be", 0.5688, 0.7471, 0.5965], ["Be", 0.451, 0.7337, 0.8016], ["O", 0.6105, 0.4985, 0.8782], ["Hf", 0.362, 0.5793, 0.7135], ["O", 0.2462, 0.8925, 0.5678], ["Be", 0.4785, 0.2179, 0.9034], ["O", 0.9942, 0.9678, 0.6506], ["O", 0.6293, 0.869, 0.7016], ["Be", 0.5603, 0.5299, 0.5596], ["Be", 0.3833, 0.8519, 0.9463], ["O", 0.7159, 0.2992, 0.7927], ["Be", 0.7332, 0.7747, 0.7227], ["O", 0.882, 0.1373, 0.5908], ["O", 0.1924, 0.3408, 0.884], ["Be", 0.7644, 0.6791, 0.5544], ["O", 0.6618, 0.976, 0.8073], ["Be", 0.6562, 0.2654, 0.7432], ["Be", 0.8093, 0.5136, 0.6006], ["Be", 0.3015, 0.6452, 0.9034], ["Be", 0.9422, 0.8228, 0.5152], ["Be", 0.325, 0.8953, 0.5241], ["Be", 0.3917, 0.4183, 0.5528], ["O", 0.754, 0.9864, 0.6297], ["Hf", 0.5727, 0.0134, 0.748], ["O", 0.9521, 0.4314, 0.8179], ["O", 0.9833, 0.284, 0.9474], ["O", 0.8025, 0.3356, 0.874], ["O", 0.0613, 0.2794, 0.5497], ["O", 0.97, 0.6211, 0.6784], ["Be", 0.3079, 0.2692, 0.7061], ["Be", 0.5847, 0.945, 0.9363], ["Be", 0.4532, 0.0585, 0.8559], ["O", 0.6738, 0.2322, 0.6142], ["O", 0.6967, 0.7789, 0.5782], ["Be", 0.1449, 0.7924, 0.5744], ["Hf", 0.0248, 0.0038, 0.8471], ["O", 0.2463, 0.9849, 0.6554], ["O", 0.6121, 0.1307, 0.476], ["O", 0.4123, 0.0397, 0.8041], ["Be", 0.0846, 0.1317, 0.7484], ["O", 0.4416, 0.9919, 0.6945], ["O", 0.4885, 0.4175, 0.5943], ["O", 0.9957, 0.624, 0.7706], ["O", 0.3954, 0.6135, 0.7798], ["O", 0.4981, 0.6358, 0.5855], ["O", 0.507, 0.8681, 0.9718], ["O", 0.0492, 0.8327, 0.7263], ["O", 0.7794, 0.0679, 0.8763], ["O", 0.8572, 0.3808, 0.5804], ["O", 0.0456, 0.4236, 0.7271], ["Be", 0.8197, 0.2663, 0.6152], ["O", 0.3528, 0.1311, 0.8872], ["Be", 0.9707, 0.3824, 0.5472], ["O", 0.4779, 0.4783, 0.5147], ["O", 0.3073, 0.7954, 0.4911], ["O", 0.7538, 0.4606, 0.9504], ["Be", 0.4674, 0.8053, 0.8712], ["Hf", 0.0108, 0.3649, 0.8863], ["O", 0.8358, 0.8187, 0.6879], ["Be", 0.3837, 0.0796, 0.6556], ["O", 0.6267, 0.6241, 0.4732], ["O", 0.1294, 0.7234, 0.6205], ["O", 0.6297, 0.0288, 0.564], ["Be", 0.0178, 0.187, 0.5857], ["Be", 0.8384, 0.1938, 0.8706], ["O", 0.5271, 0.2028, 0.7671], ["O", 0.0982, 0.8299, 0.814], ["Hf", 0.0455, 0.2849, 0.6817], ["Be", 0.1971, 0.3161, 0.5435], ["Be", 0.6565, 0.5072, 0.689], ["O", 0.3828, 0.3678, 0.9879], ["O", 0.6382, 0.3645, 0.705], ["O", 0.8873, 0.8693, 0.9949], ["O", 0.2841, 0.2719, 0.5065], ["O", 0.962, 0.1624, 0.7269], ["Be", 0.7582, 0.4036, 0.5412], ["O", 0.7297, 0.6084, 0.7193]]}, "structure_after_r2scan": {"lattice_angstrom": [[10.88, 0.0, 0.0], [0.0, 10.88, 0.0], [0.0, 0.0, 29.588]], "sites_fractional": [["Si", 0.0131, 0.0183, 0.4576], ["Si", 0.227, 0.2168, 0.4606], ["Si", 0.0265, 0.5223, 0.4593], ["Si", 0.2326, 0.7311, 0.4516], ["Si", 0.5083, 0.0247, 0.4643], ["Si", 0.7138, 0.2354, 0.4603], ["Si", 0.5162, 0.5261, 0.4615], ["Si", 0.7387, 0.7197, 0.4536], ["Si", 0.1234, 0.3664, 0.4167], ["Si", 0.3715, 0.1202, 0.4138], ["Si", 0.1178, 0.8755, 0.4114], ["Si", 0.376, 0.6213, 0.4115], ["Si", 0.6138, 0.3763, 0.4145], ["Si", 0.8677, 0.1312, 0.4166], ["Si", 0.6238, 0.8784, 0.4194], ["Si", 0.8781, 0.6136, 0.41], ["Si", 0.995, 0.2501, 0.3686], ["Si", 0.2483, 0.9967, 0.3669], ["Si", 0.9973, 0.7487, 0.366], ["Si", 0.2482, 0.4934, 0.3683], ["Si", 0.4945, 0.2489, 0.3677], ["Si", 0.7489, 0.9998, 0.3698], ["Si", 0.5025, 0.7529, 0.3689], ["Si", 0.7454, 0.4923, 0.3669], ["Si", 0.125, 0.125, 0.3217], ["Si", 0.375, 0.375, 0.3217], ["Si", 0.125, 0.625, 0.3217], ["Si", 0.375, 0.875, 0.3217], ["Si", 0.625, 0.125, 0.3217], ["Si", 0.875, 0.375, 0.3217], ["Si", 0.625, 0.625, 0.3217], ["Si", 0.875, 0.875, 0.3217], ["Si", 0.0, 0.0, 0.2758], ["Si", 0.25, 0.25, 0.2758], ["Si", 0.0, 0.5, 0.2758], ["Si", 0.25, 0.75, 0.2758], ["Si", 0.5, 0.0, 0.2758], ["Si", 0.75, 0.25, 0.2758], ["Si", 0.5, 0.5, 0.2758], ["Si", 0.75, 0.75, 0.2758], ["Si", 0.125, 0.375, 0.2298], ["Si", 0.375, 0.125, 0.2298], ["Si", 0.125, 0.875, 0.2298], ["Si", 0.375, 0.625, 0.2298], ["Si", 0.625, 0.375, 0.2298], ["Si", 0.875, 0.125, 0.2298], ["Si", 0.625, 0.875, 0.2298], ["Si", 0.875, 0.625, 0.2298], ["Si", 0.0, 0.25, 0.1839], ["Si", 0.25, 0.0, 0.1839], ["Si", 0.0, 0.75, 0.1839], ["Si", 0.25, 0.5, 0.1839], ["Si", 0.5, 0.25, 0.1839], ["Si", 0.75, 0.0, 0.1839], ["Si", 0.5, 0.75, 0.1839], ["Si", 0.75, 0.5, 0.1839], ["Si", 0.125, 0.125, 0.1379], ["Si", 0.375, 0.375, 0.1379], ["Si", 0.125, 0.625, 0.1379], ["Si", 0.375, 0.875, 0.1379], ["Si", 0.625, 0.125, 0.1379], ["Si", 0.875, 0.375, 0.1379], ["Si", 0.625, 0.625, 0.1379], ["Si", 0.875, 0.875, 0.1379], ["Si", 0.9954, 0.007, 0.0925], ["Si", 0.2504, 0.2518, 0.0906], ["Si", 0.0031, 0.4947, 0.0899], ["Si", 0.2532, 0.7494, 0.092], ["Si", 0.4991, 0.002, 0.0929], ["Si", 0.7504, 0.2517, 0.0891], ["Si", 0.4983, 0.5018, 0.0908], ["Si", 0.7597, 0.7407, 0.0953], ["Si", 0.1319, 0.3783, 0.0402], ["Si", 0.3782, 0.1255, 0.0451], ["Si", 0.1291, 0.8832, 0.0513], ["Si", 0.3787, 0.6335, 0.0422], ["Si", 0.6223, 0.3776, 0.0437], ["Si", 0.877, 0.1292, 0.0405], ["Si", 0.64, 0.8772, 0.0557], ["Si", 0.8725, 0.6157, 0.0452], ["Si", 0.0288, 0.2297, 0.9948], ["Si", 0.23, 0.0207, 0.0024], ["Si", 0.9896, 0.7685, 0.0117], ["Si", 0.2846, 0.4847, 0.9944], ["Si", 0.4841, 0.2641, 0.9979], ["Si", 0.7755, 0.9628, 0.0034], ["Si", 0.5389, 0.7502, 0.0079], ["Si", 0.7179, 0.5259, 0.9969], ["Be", 0.3928, 0.1761, 0.7897], ["O", 0.9856, 0.5303, 0.9092], ["O", 0.701, 0.5376, 0.5523], ["O", 0.3068, 0.5635, 0.6392], ["Be", 0.6287, 0.8316, 0.8011], ["O", 0.701, 0.1402, 0.7216], ["Be", 0.6398, 0.6017, 0.8445], ["O", 0.9288, 0.8961, 0.8944], ["Be", 0.8842, 0.0237, 0.6218], ["O", 0.0929, 0.167, 0.6275], ["Be", 0.107, 0.0362, 0.648], ["O", 0.1785, 0.6276, 0.7047], ["O", 0.3469, 0.5451, 0.8645], ["O", 0.7174, 0.9646, 0.9501], ["O", 0.1257, 0.1099, 0.4744], ["O", 0.1882, 0.4838, 0.7962], ["Be", 0.6431, 0.0417, 0.8543], ["O", 0.322, 0.3955, 0.7282], ["O", 0.5716, 0.8437, 0.6313], ["O", 0.5548, 0.1677, 0.8555], ["Be", 0.5964, 0.2379, 0.812], ["O", 0.7403, 0.7731, 0.7758], ["O", 0.5086, 0.5261, 0.6721], ["Be", 0.6624, 0.9126, 0.5874], ["Be", 0.9983, 0.729, 0.806], ["Be", 0.2075, 0.8242, 0.8488], ["O", 0.1321, 0.1213, 0.9814], ["Be", 0.8206, 0.6359, 0.6776], ["O", 0.4014, 0.0538, 0.6018], ["Be", 0.9844, 0.6251, 0.5452], ["Be", 0.7387, 0.6345, 0.77], ["Be", 0.8289, 0.1834, 0.7051], ["O", 0.8227, 0.7323, 0.5016], ["O", 0.917, 0.6866, 0.8449], ["Be", 0.0099, 0.6539, 0.6291], ["O", 0.3038, 0.2694, 0.8084], ["O", 0.5279, 0.2009, 0.951], ["Be", 0.295, 0.5587, 0.8153], ["O", 0.9244, 0.6089, 0.5911], ["O", 0.41, 0.347, 0.8897], ["Be", 0.2878, 0.9718, 0.6049], ["Be", 0.4939, 0.8582, 0.6762], ["O", 0.6279, 0.6463, 0.9848], ["O", 0.565, 0.7267, 0.8384], ["O", 0.2861, 0.9593, 0.9541], ["Be", 0.7949, 0.39, 0.8194], ["O", 0.7451, 0.5478, 0.8115], ["Be", 0.305, 0.9057, 0.6994], ["Be", 0.7109, 0.4261, 0.9032], ["Be", 0.0407, 0.6903, 0.7238], ["Be", 0.4442, 0.5538, 0.6234], ["O", 0.9455, 0.9534, 0.4996], ["Be", 0.894, 0.5695, 0.8173], ["O", 0.4306, 0.9927, 0.5129], ["O", 0.7576, 0.3129, 0.504], ["Hf", 0.5421, 0.3245, 0.6495], ["Be", 0.2396, 0.6937, 0.6542], ["O", 0.2523, 0.4247, 0.5691], ["Be", 0.048, 0.4831, 0.7767], ["O", 0.1757, 0.7094, 0.8806], ["O", 0.3469, 0.8177, 0.831], ["O", 0.1349, 0.623, 0.4675], ["O", 0.4939, 0.8419, 0.7697], ["O", 0.9722, 0.1782, 0.8604], ["Be", 0.2585, 0.3731, 0.7767], ["O", 0.3893, 0.7495, 0.9126], ["O", 0.7466, 0.5428, 0.6455], ["O", 0.1059, 0.4383, 0.645], ["O", 0.265, 0.5306, 0.9414], ["O", 0.1787, 0.9656, 0.8746], ["Be", 0.1187, 0.9003, 0.7625], ["O", 0.5259, 0.9493, 0.8856], ["Be", 0.3593, 0.9078, 0.7861], ["Be", 0.2167, 0.4734, 0.6158], ["Be", 0.8146, 0.9689, 0.9087], ["O", 0.1843, 0.2, 0.7187], ["O", 0.9801, 0.5021, 0.5141], ["Be", 0.2845, 0.4344, 0.9003], ["Be", 0.9472, 0.8649, 0.6853], ["O", 0.8616, 0.273, 0.6641], ["Hf", 0.0094, 0.7075, 0.9041], ["Be", 0.7077, 0.1039, 0.5945], ["O", 0.0767, 0.0372, 0.7832], ["Be", 0.485, 0.0404, 0.5604], ["O", 0.3622, 0.7693, 0.6801], ["Be", 0.7039, 0.8787, 0.6594], ["Be", 0.2945, 0.2641, 0.8623], ["O", 0.2576, 0.9027, 0.7485], ["O", 0.062, 0.72, 0.9681], ["O", 0.3974, 0.2229, 0.6688], ["Be", 0.262, 0.0313, 0.9078], ["Be", 0.468, 0.4694, 0.8765], ["Be", 0.0772, 0.5203, 0.6894], ["O", 0.0397, 0.754, 0.5387], ["Be", 0.5745, 0.7419, 0.5964], ["Be", 0.4455, 0.7346, 0.8005], ["O", 0.6033, 0.4993, 0.8778], ["Hf", 0.3577, 0.5759, 0.7134], ["O", 0.2376, 0.8974, 0.5662], ["Be", 0.4719, 0.22, 0.9034], ["O", 0.9852, 0.9632, 0.6494], ["O", 0.6349, 0.8836, 0.7064], ["Be", 0.5523, 0.5297, 0.5589], ["Be", 0.3769, 0.8486, 0.9472], ["O", 0.7078, 0.3032, 0.7927], ["Be", 0.7261, 0.78, 0.7235], ["O", 0.8753, 0.1403, 0.5906], ["O", 0.1845, 0.3415, 0.8839], ["Be", 0.7302, 0.6789, 0.5389], ["O", 0.6524, 0.9785, 0.807], ["Be", 0.6517, 0.2719, 0.7429], ["Be", 0.8105, 0.5224, 0.6006], ["Be", 0.2939, 0.6458, 0.9027], ["Be", 0.938, 0.8223, 0.5134], ["Be", 0.3192, 0.8974, 0.5228], ["Be", 0.3851, 0.4171, 0.5501], ["O", 0.7524, 0.9798, 0.6255], ["Hf", 0.5688, 0.0203, 0.7481], ["O", 0.9449, 0.4322, 0.8178], ["O", 0.9776, 0.2821, 0.9477], ["O", 0.7946, 0.3356, 0.8738], ["O", 0.0542, 0.2837, 0.5502], ["O", 0.9694, 0.6233, 0.6791], ["Be", 0.3035, 0.2682, 0.7051], ["Be", 0.5799, 0.9419, 0.9358], ["Be", 0.444, 0.0593, 0.8552], ["O", 0.6675, 0.2325, 0.615], ["O", 0.6791, 0.7832, 0.5655], ["Be", 0.1395, 0.7939, 0.5735], ["Hf", 0.0221, 0.0052, 0.8463], ["O", 0.2385, 0.985, 0.6549], ["O", 0.6091, 0.1329, 0.4757], ["O", 0.4037, 0.0406, 0.803], ["Be", 0.0789, 0.1332, 0.7472], ["O", 0.437, 0.9907, 0.6936], ["O", 0.4834, 0.4169, 0.5924], ["O", 0.9901, 0.6248, 0.7706], ["O", 0.3897, 0.6138, 0.7792], ["O", 0.494, 0.6375, 0.586], ["O", 0.5032, 0.8636, 0.9709], ["O", 0.0296, 0.8338, 0.7253], ["O", 0.7695, 0.0699, 0.8766], ["O", 0.8471, 0.3841, 0.5803], ["O", 0.0425, 0.4238, 0.7274], ["Be", 0.8133, 0.2691, 0.6148], ["O", 0.3457, 0.1315, 0.8871], ["Be", 0.9614, 0.3855, 0.5466], ["O", 0.4729, 0.4829, 0.5133], ["O", 0.3058, 0.7908, 0.4926], ["O", 0.7482, 0.4607, 0.9501], ["Be", 0.459, 0.807, 0.8704], ["Hf", 0.0031, 0.3647, 0.8873], ["O", 0.8181, 0.794, 0.6782], ["Be", 0.3818, 0.0787, 0.655], ["O", 0.626, 0.6298, 0.4727], ["O", 0.1324, 0.7246, 0.6199], ["O", 0.6224, 0.0321, 0.5629], ["Be", 0.0115, 0.1881, 0.5851], ["Be", 0.8314, 0.194, 0.8706], ["O", 0.5179, 0.2096, 0.7667], ["O", 0.0919, 0.8308, 0.8126], ["Hf", 0.04, 0.2875, 0.6811], ["Be", 0.1895, 0.3203, 0.5432], ["Be", 0.6584, 0.5143, 0.6878], ["O", 0.3809, 0.3707, 0.9867], ["O", 0.6401, 0.3697, 0.7038], ["O", 0.886, 0.8663, 0.9929], ["O", 0.2806, 0.273, 0.5077], ["O", 0.9565, 0.1644, 0.7256], ["Be", 0.751, 0.4056, 0.5405], ["O", 0.7177, 0.6167, 0.7198]]}, "definitions": "The barrier for holes is the channel's valence edge less the insulator's, and that for electrons is the insulator's conduction edge less the channel's. By our own rule, the glass's valence edge passes over one filled level for every 20 anions, which in oxides usually puts it 0.2 to 0.7 eV under the highest, and with nitrogen can put it further. Its conduction edge passes over up to as many empty levels that are spread over fewer than ten atoms.", "run_times": ["r²SCAN and HSE06 on the channel's crystal in our DFT code (8 atoms): 26 s on 16 vCPUs (Intel Xeon).", "melt, quench and vibrations of the glass with PET-MAD, 6 runs (141 atoms): 4,063 to 6,472 s each on 4 vCPUs (AMD EPYC).", "r²SCAN relaxation of the glass in our DFT code, 6 runs (141 atoms): 141 to 442 s each on 16 vCPUs (AMD EPYC, Intel Xeon).", "levels of the glass in our DFT code, once with HSE06 and twice with dielectric-dependent PBE0, 6 runs (141 atoms): 190 to 374 s each on 16 vCPUs (AMD EPYC).", "melt and quench of the insulator on the channel with PET-MAD, 10 runs (259 atoms): 1,436 to 1,662 s each on 16 vCPUs (AMD EPYC).", "r²SCAN relaxation of the stack in our DFT code, 10 runs (259 atoms): 116 to 471 s each on 16 vCPUs (AMD EPYC, Intel Xeon)."]}